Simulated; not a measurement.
{"formula": "MgZrRuIr", "space_group": "F-43m", "property": "Mössbauer parameters", "of": {"nucleus": "193Ir"}, "method": {"name": "r²SCAN", "program": "dft", "known_error": "In our tests its isomer shifts missed 7 measured ones by 0.12 mm/s on average, of a range of 2.5, but none was in an alloy."}, "notes": ["The parameters are for atoms at rest. They are calculated with harder PAW data than usual. Velocities are for the γ ray of 73 keV.", "The isomer shift is against Ir metal, from the density at the nucleus by a straight line that is fitted to the measured shifts of 7 sites. So few sites make the known error itself unsure, and five of them are complex ions, which we calculated in salts of our own choice.", "The values leave out spin–orbit coupling."], "values": {"sites": {"Ir": {"isomer_shift_mm_per_s": 0.83, "quadrupole_splitting_mm_per_s": 0}}}, "structure": {"cell": {"a": 6.366}, "sites": [["Mg", "4a", 0, 0, 0], ["Zr", "4b", 0.5, 0.5, 0.5], ["Ru", "4c", 0.25, 0.25, 0.25], ["Ir", "4d", 0.75, 0.75, 0.75]], "relaxed_in": "r²SCAN", "starting_structure": "a calculated one from the Alexandria database"}, "ground_state": {"method": "r²SCAN", "program": "dft", "energy_above_hull_meV_per_atom": 23, "magnetic_order": "none"}, "notes_on_the_results": {"notes": ["By Löwdin's projections, Ir's d orbitals hold 8.23 electrons. These counts move charge from anions to cations, so they compare only between sites with like neighbours, and to about 0.03 electron."]}, "run_times": {"this_property": ["r²SCAN single point with electric field gradients, 2 runs (4 atoms, 800 eV cutoff): 35 s (18×18×18 k-mesh) and 82 s (25×25×25 k-mesh) on 4 vCPUs (AMD EPYC).", "r²SCAN single point (4 atoms, 15×15×15 k-mesh): 13 s on 4 vCPUs (AMD EPYC).", "Together these used 8.7 vCPU-minutes."]}}